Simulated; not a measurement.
{"formula": "NaLiCeF6", "space_group": "P-31c", "property": "relaxed structure and formation energy", "method": {"name": "r²SCAN", "program": "dft", "known_error": "On oxides and halides in our tests, it missed measured formation enthalpies by 0.07 eV per atom and volumes by 1% on average. Its competing phases and elements may have used any of our builds. Put on one zero, their energies agreed within 0.13 meV per atom in nine of ten, but about one magnetic run in fifty ended in another state."}, "notes": ["A learned potential took the relaxation's first steps, and DFT finished it. No distortion of lower symmetry was looked for, except any that an order of spins or orbitals brings, so the crystal may be unstable against one.", "The hull is built from a list of measured and predicted phases of these elements, in the same method. Most of those were relaxed by a learned potential and then loosely by DFT, which in a few left the potential's cell as it was.", "The formation energy is relative to bcc Na, bcc Li, fcc Ce and F₂ molecules.", "Our list of phases has no other structure of this formula, so none was compared.", "The gap of a halide in r²SCAN is typically 25 to 35% too narrow, by our tests."], "values": {"formation_energy_eV_per_atom": -3.554, "energy_above_hull_meV_per_atom": 62, "cohesive_energy_eV_per_atom": 4.88, "band_gap_eV": 3.37, "gap_is_direct": true, "least_direct_gap_eV": 3.37, "density_g_per_cm3": 3.78, "volume_Å3_per_atom": 13.87, "magnetic_order": "none", "dimensions_of_bonding": 3, "is_polar": false, "nearest_neighbours_Å": {"Li–F": 2.04, "Ce–F": 2.17, "Na–F": 2.31}, "neighbours": {"Na": "6 F at 2.31 Å [NaF₆ octahedron]", "Li": "6 F at 2.04 Å [LiF₆ octahedron, angles 85 to 94°]", "Ce": "6 F at 2.17 Å [CeF₆ octahedron, angles 78 to 97°]", "F": "1 Li at 2.04 Å, 1 Ce at 2.17 Å and 1 Na at 2.31 Å"}, "shortest_distances_of_other_pairs_Å": {"Li–Ce": 3.18, "Na–Li": 3.97, "Na–Ce": 3.97}, "lowest_mixture_of_other_formulas": [{"formula": "Na2CeF6", "space_group": "P321", "share_of_atoms": 0.5, "formation_energy_eV_per_atom": -3.597, "structure_is_from": "the Materials Project"}, {"formula": "LiCeF5", "space_group": "I4_1/a", "share_of_atoms": 0.259, "formation_energy_eV_per_atom": -3.768, "structure_is_from": "the Materials Project"}, {"formula": "Li4CeF8", "space_group": "Pnma", "share_of_atoms": 0.241, "formation_energy_eV_per_atom": -3.493, "structure_is_by_analogy": true}], "energy_above_that_mixture_meV_per_atom": 62}, "structure": {"cell": {"a": 5.513, "c": 9.482}, "sites": [["Na", "2b", 0, 0, 0], ["Li", "2c", "1/3", "2/3", 0.25], ["Ce", "2d", "2/3", "1/3", 0.25], ["F", "12i", 0.0185, 0.3589, 0.1346]], "relaxed_in": "r²SCAN", "before_relaxation": {"source": "a calculated one from the Alexandria database", "space_group": "P-31c", "cell": {"a": 5.592, "c": 9.75}, "sites": [["Na", "2b", 0, 0, 0], ["Li", "2c", "1/3", "2/3", 0.25], ["Ce", "2d", "2/3", "1/3", 0.25], ["F", "12i", 0.0134, 0.3578, 0.136]]}}, "notes_on_the_results": {"notes": ["Through its 6 F, Na shares corners with 6 Li and 6 Ce. Through its 6 F, Li shares edges with 3 Ce, and corners with 6 Na. Through its 6 F, Ce shares edges with 3 Li, and corners with 6 Na.", "No moments survive from a start with parallel spins.", "The band gap is direct, at M. The conduction bands are as low at Γ, to within 0.01 eV."]}, "run_times": {"relaxation_and_ground_state": ["The learned potential PET-MAD, first guess at the structure, which DFT may not use (18 atoms): 13 s on 4 vCPUs (AMD EPYC).", "r²SCAN single point, 2 runs (18 atoms): 14 s (48 k-points, spin-polarised) and 25 s (196 k-points) on 4 vCPUs (Intel Xeon).", "r²SCAN relaxation (18 atoms, 48 k-points, 4 steps): 16 s on 4 vCPUs (Intel Xeon).", "r²SCAN single point with band energies (18 atoms, 48 k-points, bands at 52 k-points): 6 s on 16 vCPUs (Intel Xeon).", "r²SCAN single point with band energies (18 atoms, 48 k-points, bands at 11 k-points): 14 s on 4 vCPUs (Intel Xeon).", "Together these used 7.1 vCPU-minutes."]}}